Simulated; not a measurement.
{"title": "La dissolved in TaSi₂", "series": ["Guests in TaSi₂, on the Si site", "Guests in TaSi₂, on the Ta site", "La in silicides, on a metal's site", "La in silicides, on a non-metal's site"], "method": "Plane-wave PAW DFT in our DFT code, in a neutral periodic cell of the ideal crystal, of fixed size, at 0 K, with no zero-point energy or spin–orbit coupling. The learned potential PET-OMat-S 1.0 proposed starting structures, and gives none of the values. r²SCAN relaxed them with quicker settings: a 2×2×2 k-mesh, a smearing of 0.2 eV, coarser grids, larger cores for a host's late metals, and plane waves that fade out around 390 eV. r²SCAN's energies are single points at those structures, on a 5×5×5 mesh (interpolated from a coarser one) with that cutoff at 390 eV and a search for lower electronic and magnetic states, and are extrapolated from a smearing of 0.1 eV to none. PBEsol, RPBE and optB86b-vdW gave single points on the coarse mesh, with spin only where r²SCAN has moments and with those structures stretched to each one's own lattice, and take r²SCAN's correction for the mesh. Tantalum has 13 valence electrons.", "definitions": "A solution energy is that of putting one guest atom in the crystal, and is positive where that costs energy. The guest comes from double hexagonal close-packed La. A removed host atom goes to a reservoir at either of two limits. Each is where the host meets that pure element (body-centred cubic Ta; diamond-cubic Si) or, if that comes first, where the other element's vacancies cost nothing. Each method has its own limits, which are named as in r²SCAN. These are outer bounds, which ignore antisites, the host's other compounds and any that the guest would form. A relaxation volume is by how much the defect would swell the crystal at a fixed shape (which the bulk modulus also assumes), from the cell's pressure. The strain energy is roughly what that swelling would take off the solution energy, and hasn't been taken off. A route's highest saddle includes the making of any vacancy, and so is its activation energy in equilibrium, along its easiest direction. Routes and sites that aren't listed aren't compared, and may be lower.", "known_errors": "These solution energies haven't been checked against measurements. In compounds, activation energies were on average 51% off the measured ones, and 9 of 10 were too high. That misses our mark for the values. In tests, a final mesh 1.6 times as dense moved 9 solution energies by 0.03 eV on average (0.9% of their size, and 0.06 eV at most). Cells of twice the size moved 15 solution energies by 0.05 eV on average (1.4% of their size, and 0.19 eV at most). VASP in our DFT code's place moved 9 solution energies by 0.01 eV on average (0.3% of their size, and 0.03 eV at most).", "host": {"name": "TaSi₂", "structure": "CrSi₂ type", "space_group": "P6_222 (180)", "r²SCAN lattice constants, Å": [4.777, 4.777, 6.556], "r²SCAN bulk modulus, GPa": 196, "supercell": "162 sites, at least 13.11 Å from their images", "formation energy, eV per atom": {"r²SCAN": -0.46, "PBEsol": -0.58, "RPBE": -0.44, "optB86b-vdW": -0.45}, "r²SCAN mean Bader charges, e": {"Ta": 0.94, "Si": -0.47}, "r²SCAN chemical potentials, in eV from the pure elements'": {"Ta-rich": {"Ta": 0.0, "Si": -0.69}, "Si-rich": {"Ta": -1.38, "Si": 0.0}}}, "sites": {"on the Ta site": {"solution energy, eV": {"against pure Ta": {"r²SCAN": 4.45, "PBEsol": 3.93, "RPBE": 3.78, "optB86b-vdW": 3.7}, "Ta-rich": {"r²SCAN": 4.45, "PBEsol": 3.93, "RPBE": 3.78, "optB86b-vdW": 3.7}, "Si-rich": {"r²SCAN": 3.08, "PBEsol": 2.19, "RPBE": 2.45, "optB86b-vdW": 2.34}}, "agreement": "r²SCAN, PBEsol, RPBE and optB86b-vdW put its value against pure Ta from 3.70 to 4.45 eV, a spread of 17% of r²SCAN's value.", "in r²SCAN": {"guest's nearest atoms' distances, Å": {"Si": [2.73, 2.73, 2.74, 2.74, 2.86, 2.86, 2.86, 2.86, 2.94, 2.94], "Ta": [3.26, 3.26, 3.26, 3.26]}, "guest's Bader charge, e": 0.91, "guest's Bader volume, Å³": 17.2, "guest's moment, μB": 0.0, "relaxation volume, Å³": 20.3, "those distances in the perfect crystal, Å": {"Si": [2.6, 2.6, 2.6, 2.6, 2.72, 2.72, 2.72, 2.72, 2.83, 2.83], "Ta": [3.24, 3.24, 3.24, 3.24]}, "guest's distance from the site, Å": 0.0, "largest move of a host atom, Å": 0.14, "strain energy of the fixed cell, eV": 0.11, "atoms around the guest (x y z from it, Å)": "Si 1.28 0.68 2.32; Si -1.28 -0.68 2.32; Si -1.28 0.68 -2.32; Si 1.28 -0.68 -2.32; Si 2.51 -1.37 0.04; Si -2.51 1.37 0.04; Si 2.51 1.37 -0.04; Si -2.51 -1.37 -0.04; Si 0.00 -2.94 0.00; Si 0.00 2.94 0.00; Ta -1.19 2.08 2.21; Ta -1.19 -2.08 -2.21; Ta 1.19 -2.08 2.21; Ta 1.19 2.08 -2.21"}}, "on the Si site": {"solution energy, eV": {"against pure Si": {"r²SCAN": 5.26, "PBEsol": 5.03, "RPBE": 4.87, "optB86b-vdW": 4.68}, "Ta-rich": {"r²SCAN": 4.57, "PBEsol": 4.16, "RPBE": 4.2, "optB86b-vdW": 4.0}, "Si-rich": {"r²SCAN": 5.26, "PBEsol": 5.03, "RPBE": 4.87, "optB86b-vdW": 4.68}}, "agreement": "r²SCAN, PBEsol, RPBE and optB86b-vdW put its value against pure Si from 4.68 to 5.26 eV, a spread of 11% of r²SCAN's value.", "in r²SCAN": {"guest's nearest atoms' distances, Å": {"Ta": [2.77, 2.79, 2.9, 2.92, 2.93], "Si": [2.82, 2.84, 2.88, 2.89, 2.9, 3.19, 3.21, 3.23, 3.26]}, "guest's Bader charge, e": 0.72, "guest's Bader volume, Å³": 17.8, "guest's moment, μB": 0.0, "relaxation volume, Å³": 20.4, "those distances in the perfect crystal, Å": {"Si": [2.55, 2.55, 2.62, 2.83, 2.83, 3.15, 3.15], "Ta": [2.6, 2.6, 2.72, 2.72, 2.83]}, "guest's distance from the site, Å": 0.08, "largest move of a host atom, Å": 0.3, "strain energy of the fixed cell, eV": 0.11, "atoms around the guest (x y z from it, Å)": "Ta 1.27 -0.81 2.32; Ta -0.05 1.47 -2.36; Si -1.40 0.73 2.34; Si -0.05 -1.56 -2.37; Si 0.09 2.88 -0.10; Si 2.54 -1.38 0.04; Ta -2.53 1.42 0.00; Si -2.51 -1.47 -0.03; Ta -0.02 -2.92 -0.06; Ta 2.54 1.45 -0.03; Si -1.16 -2.06 2.15; Si -2.34 0.00 -2.20; Si 1.21 2.08 2.15; Si 2.40 -0.02 -2.20"}}}, "compared": {"Ta-rich": {"lowest of these sites": {"r²SCAN": "Ta site", "PBEsol": "Ta site", "RPBE": "Ta site", "optB86b-vdW": "Ta site"}, "each route's highest saddle over the guest on its lowest site, or in a pair with a vacancy where that lies lower, eV": {"by Si vacancies": {"r²SCAN": 2.98, "PBEsol": 2.93, "RPBE": 2.86, "optB86b-vdW": 2.86}}, "such a pair's depth under the lowest site, with its vacancy paid for and with no clusters, eV": {"on Si sites": {"r²SCAN": 1.66, "PBEsol": 1.23, "RPBE": 1.24, "optB86b-vdW": 1.22}}}, "Si-rich": {"lowest of these sites": {"r²SCAN": "Ta site", "PBEsol": "Ta site", "RPBE": "Ta site", "optB86b-vdW": "Ta site"}, "each route's highest saddle over the guest on its lowest site, eV": {"by Si vacancies": {"r²SCAN": 4.08, "PBEsol": 5.2, "RPBE": 4.29, "optB86b-vdW": 4.36}}}}, "run_times": ["r²SCAN relaxation of the perfect supercell, in our DFT code (162 atoms): 145 s on 16 vCPUs (AMD EPYC).", "r²SCAN single points at the full cutoff, on the fine mesh with a search for lower electronic states, and on the coarse mesh, in our DFT code (162 atoms): 557 s on 32 vCPUs (AMD EPYC).", "single points in PBEsol, RPBE, optB86b-vdW, in our DFT code (162 atoms): 196 s on 8 vCPUs (AMD EPYC).", "relaxations of a reference crystal or molecule in each functional, in our DFT code, 8 runs (1 to 9 atoms): 5 to 43 s each on 8 vCPUs (AMD EPYC).", "a search for single sites' forms with the learned potential PET-OMat-S 1.0, which only proposes structures, 2 runs (162 atoms): 71 to 77 s each on 4 vCPUs (AMD EPYC, Intel Xeon).", "r²SCAN relaxations of one site, in our DFT code, 2 runs (162 atoms): 117 to 174 s each on 8 vCPUs (AMD EPYC).", "r²SCAN single points at the full cutoff, on the fine mesh with a search for lower electronic states, and on the coarse mesh, in our DFT code, 2 runs (162 atoms): 35 to 37 s each on one H100.", "single points in PBEsol, RPBE, optB86b-vdW, in our DFT code, 2 runs (162 atoms): 12 to 14 s each on one H100."]}